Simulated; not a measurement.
{"property": "XPS core-level shifts at a defect", "host": "monoclinic HfO₂", "formula": "HfO2", "space_group": "P2_1/c", "defect": "Ca on a site of Hf next to F on a site of O", "symbol": "Ca_Hf–F_O(-1)", "charge": -1, "series": ["Core-level shifts of Ca in monoclinic HfO₂", "Core-level shifts of F in monoclinic HfO₂", "Core-level shifts of the host's atoms around a guest on a site of Hf next to F on a site of O in monoclinic HfO₂"], "method": "Every value is calculated by DFT, and not measured, in the plane-wave PAW program VASP 6.6.1. The cell has 144 sites, on a lattice from r²SCAN in our DFT code, with one mean-value k-point, a cutoff of 410 eV and the PAW files Ca_sv, F, Hf_sv_GW and O. The start is the lowest state of this charge in an earlier search of many sites, shapes and spins, in r²SCAN and HSE06. Its relaxation is in the meta-GGA r²SCAN, as a closed shell. That state's bonds, charges and core levels are used to choose at most three atoms, within 5.5 Å of the defect. On that structure, r²SCAN, the screened hybrid HSE06 and the GGA PBEsol give each one's binding energy as the difference of two total energies (ΔSCF), without and with a whole core hole. Its electron leaves the cell, the valence electrons relax, and the atoms and the other core electrons are held. The hole has no spin, and there is no spin–orbit coupling. Such an energy holds a constant of the PAW file, so only its shift is given, from a reference in the same supercell. Our own code aligns each cell with the perfect one by its far atoms' core levels, and takes out the potential of a charged defect's images, as Kumagai and Oba's point charges (Phys. Rev. B 89, 195205) in the crystal's calculated static permittivity. Bader charges are from critic2, with the smooth valence density summed in the whole density's basins, so they can differ from all-electron ones. The warm-ups start from neutral atoms' density, which in a charged cell draws a harmless warning from VASP's mixer (BRMIX).", "definitions": "A positive shift is to a higher binding energy. It's that between two peaks of one sample, with one Fermi level, in the limit of few defects. A defect that moves the Fermi level also moves all the peaks together, which isn't counted. A charged defect's own potential is counted, with no screening by free carriers or by a nearby defect of the other sign. The initial-state part is from the Kohn–Sham core level in the ground state, and the screening part is the rest, which is negative where the electrons screen the hole better than at the reference. The final state is the one that an SCF with a closed shell reached, and there are no satellites, widths or intensities. Few atoms lie beside a dilute defect, so a shift doesn't show that its peak could be seen. A small v is a vacancy.", "lab_check": "This method missed its lab check, whose mark was a mean miss of 25%. On 36 shifts of a host's atom with one or two known bonds changed, r²SCAN's mean miss was 0.63 eV, or 56% of the measured shifts' mean size (59% in HSE06 and 52% in PBEsol). Of the 34 that were measured at 0.3 eV or more, it gave 33 the right sign and 1 almost no shift, but it gave the smaller shift of Si–H in silicon the wrong sign. All are lines of O, C, Si, Ge or As, so no metal's line was checked, and none was measured at a lone defect in a bulk crystal. They are of the same bond at a surface, at an interface or in a film, where its strain, screening and charge differ. Our shift was too large in 13 of the 14 where our defect was charged (mostly O–H), and too small in 15 of the 22 where it was neutral. On 6 shifts between two forms of a guest, mostly in heavily doped or implanted samples, r²SCAN's mean miss was 2.55 eV (89%), with every sign right. Most of that miss is from two shifts in SiO₂ between forms of opposite charge, which it made about 2.5 times too large.", "known_error": "In our tests in r²SCAN, a cell about twice as large moved 35 shifts at 16 charged defects by a mean 0.02 eV (1.5% of their mean size) and at most 0.08, and 12 shifts at 6 neutral ones by a mean 0.04 eV (6%) and at most 0.15, at a deep defect in silicon. A cutoff of 600 eV with harder PAW files for the light elements moved 20 shifts by a mean 0.01 eV (0.7%). Like atoms' core levels in the perfect cells differ by up to 0.04 eV, and mostly by under 0.01, so a shift of under 0.1 eV means little. Searching 61 defects again, with three times the random moves, found a lower state at 7 of their 183 stable charges (4%).", "notes": ["In our tests on a few gas molecules, this PAW file for Hf, with its frozen core, made Hf 4f shifts from the HfO₂ molecule's line about 0.3 eV (19%) larger than all-electron ΔSCF's in PySCF."], "lines": [{"line": "Ca 2p", "atom": "Ca1", "which": "the defect's own Ca", "neighbours_in_r²SCAN": "6 O at 2.19 to 2.38 Å and 1 F at 2.24 Å", "Bader_charge_in_r²SCAN_e": 1.57, "against": "the line of Ca_Hf(-2) in the same crystal", "shift_eV": {"r²SCAN": 0.52, "HSE06": 0.53, "PBEsol": 0.5}, "agreement_between_methods": "The three methods agree on the sign. They span 0.03 eV, or 6% of their mean size.", "parts_in_r²SCAN_eV": {"initial_state": 0.46, "screening": 0.06}, "alignment_and_images_included_in_r²SCAN_eV": 0.19, "reference_sites_in_r²SCAN": [{"neighbours": "7 O at 2.20 to 2.40 Å", "Bader_charge_e": 1.56}]}, {"line": "F 1s", "atom": "F2", "which": "the defect's own F", "neighbours_in_r²SCAN": "2 Hf at 2.09 to 2.21 Å, 1 Ca at 2.24 Å and 2 O at 2.47 to 2.62 Å", "Bader_charge_in_r²SCAN_e": -0.79, "against": "the line of F_O(+1) in the same crystal", "shift_eV": {"r²SCAN": -0.81, "HSE06": -0.82, "PBEsol": -0.77}, "agreement_between_methods": "The three methods agree on the sign. They span 0.05 eV, or 6% of their mean size.", "parts_in_r²SCAN_eV": {"initial_state": -0.91, "screening": 0.1}, "alignment_and_images_included_in_r²SCAN_eV": -0.43, "reference_sites_in_r²SCAN": [{"neighbours": "3 Hf at 2.15 to 2.28 Å and 6 O at 2.48 to 2.77 Å", "Bader_charge_e": -0.79}]}, {"line": "Hf 4f", "atom": "Hf3", "which": "the Hf whose bonds the defect changes most, or one of several such, which is on or near a site of its own, 2.1 Å from the nearest part of the defect", "neighbours_in_r²SCAN": "6 O at 2.03 to 2.22 Å and 1 F at 2.09 Å", "Bader_charge_in_r²SCAN_e": 2.65, "against": "the line of Hf in the perfect crystal", "shift_eV": {"r²SCAN": 0.12, "HSE06": 0.13, "PBEsol": 0.1}, "agreement_between_methods": "The three methods don't settle the sign, as at least one is within 0.1 eV of zero. They span 0.03 eV, or 26% of their mean size.", "parts_in_r²SCAN_eV": {"initial_state": 0.08, "screening": 0.04}, "alignment_and_images_included_in_r²SCAN_eV": -0.24, "reference_sites_in_r²SCAN": [{"neighbours": "7 O at 2.04 to 2.25 Å", "Bader_charge_e": 2.65}]}], "structure_in_r²SCAN": {"shape": "One Ca lies on a 7-fold site of Hf, with 6 O at 2.19 to 2.38 Å and 1 F at 2.24 Å. One F lies on a 3-fold site of O, with 2 Hf at 2.09 to 2.21 Å, 1 Ca at 2.24 Å and 2 O at 2.47 to 2.62 Å. Those two atoms are 2.24 Å apart. The site of O that holds F is of kind 2 of 2, which has 3 Hf at 2.04 to 2.14 Å in the perfect crystal.", "largest_force_eV_per_Å": 0.03, "triplet_above_the_closed_shell_at_this_structure_and_k_point_eV": 4.72, "nearest_and_most_shifted_atoms": {"columns": "atom, x, y and z (Å from the defect's middle), Bader charge (e), and initial-state shift (eV; Ca 2p, F 1s, Hf 4f and O 1s) from its own site in the perfect crystal, or for one of the defect's own atoms from its reference", "rows": ["Ca1 -0.638 -0.842 0.367 +1.57 +0.46", "F2 0.639 0.842 -0.367 -0.79 -0.91", "Hf3 2.412 1.905 -0.073 +2.65 +0.08", "O4 1.288 -1.842 0.663 -1.29 -0.77", "Hf5 -0.204 1.445 -2.322 +2.65 +0.02", "O6 -1.340 -2.332 -1.165 -1.34 -0.64", "O7 0.206 -0.035 2.352 -1.29 -0.68", "O8 -1.797 -2.405 1.605 -1.34 -0.51", "O9 -2.285 0.436 1.426 -1.35 -0.69", "O10 -1.734 0.370 -1.365 -1.35 -0.47", "O11 1.562 2.496 -1.954 -1.30 -0.15", "O12 1.135 3.322 0.635 -1.30 -0.07", "O13 1.000 -0.087 -2.939 -1.30 -0.09", "O14 -1.216 2.958 -1.064 -1.36 -0.14", "O15 2.965 0.403 1.326 -1.35 -0.11", "O16 3.367 0.305 -1.280 -1.36 -0.08", "Hf17 1.842 -1.183 2.516 +2.63 -0.42", "Hf18 -1.036 1.383 2.965 +2.63 -0.41"]}, "references": {"Ca_Hf(-2)": "One Ca lies on a 7-fold site of Hf, with 7 O at 2.20 to 2.40 Å.", "F_O(+1)": "One F lies on a 3-fold site of O, with 3 Hf at 2.15 to 2.28 Å and 6 O at 2.48 to 2.77 Å. The site of O that holds F is of kind 2 of 2, which has 3 Hf at 2.04 to 2.14 Å in the perfect crystal."}, "primitive_cell_Å": ["5.1136 0.0000 -0.0068", "0.0000 5.1816 0.0000", "-0.8647 0.0000 5.2237"], "supercell_matrix": [[-1, 2, -1], [1, 2, 1], [2, -1, -1]], "nearest_image_Å": 12.4}, "run_times": ["r²SCAN relaxation in VASP, with core levels and a triplet's single point, 2 runs (144 atoms): 676 to 764 s each on 16 vCPUs (Intel Xeon).", "r²SCAN relaxation of the perfect cell in VASP, with core levels and Bader charges (144 atoms): 341 s on 16 vCPUs (AMD EPYC).", "r²SCAN relaxation in VASP, with core levels, a triplet's single point and Bader charges (144 atoms): 707 s on 16 vCPUs (AMD EPYC).", "r²SCAN single point in VASP, and its Bader charges in critic2, 4 runs (144 atoms): 211 to 326 s each on 16 vCPUs (AMD EPYC, Intel Xeon).", "r²SCAN single points without a core hole and with each, in VASP, from a semilocal warm-up, 5 runs (144 atoms): 543 to 1,007 s each on 16 vCPUs (AMD EPYC, Intel Xeon).", "HSE06 single point without a core hole, in VASP, from a semilocal warm-up, 4 runs (144 atoms): 1,096 to 1,950 s each on 16 vCPUs (AMD EPYC, Intel Xeon).", "HSE06 single point with a core hole, in VASP, from a semilocal warm-up, 8 runs (144 atoms): 1,126 to 2,153 s each on 16 vCPUs (AMD EPYC, Intel Xeon).", "PBEsol single points without a core hole and with each, in VASP, from a semilocal warm-up, 5 runs (144 atoms): 345 to 778 s each on 16 vCPUs (AMD EPYC, Intel Xeon).", "PBEsol single point without a core hole, in VASP, from a semilocal warm-up (144 atoms): 222 s on 16 vCPUs (AMD EPYC)."]}